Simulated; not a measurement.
{"material": "amorphous Zn₄₀Ta₃₁Ti₂₉ oxide", "family": "optical oxide films and glasses", "design": {"base": "Ta", "second": "Zn", "second_percent": 40, "third": "Ti", "third_percent": 29, "fourth": null, "fourth_percent": 0}, "nominal_atomic_percent": {"O": 63.7, "Ta": 11.25, "Ti": 10.53, "Zn": 14.52}, "method": "One cell of this glass, which learned potentials quenched from the melt and DFT then relaxed. One cell's values scatter about the glass's. Springs kept the hot anions from pairing. So fast a quench leaves more disorder than a real glass has, and the composition may really crystallise or unmix. VASP then calculated the cells in r²SCAN+rVV10 at one k-point, without spin. A cell counts as relaxed if no force is over 0.15 eV/Å. A learned potential proposes how the ions follow a strain or a field, and directions in which it slides are pinned. That can leave one cell's modulus a fifth too high. The moduli are Voigt's averages, an upper bound. Neighbours are counted within 1.32 times the cation's usual distance to its three nearest anions, and their means are over the cations. The mean bond length averages each kind of bond's median. The formation energy is from the elements' crystals and molecules, whose runs had their own cutoff and k-meshes, with no correction. The electrons' responses are plain r²SCAN's. The spectrum is of independent electrons on a finer mesh, with the empty bands raised by HSE06's shift. Tauc's line is fitted where α is 30,000 to 200,000 per cm, and no gap is given where it ends well below the cells' lowest transitions. The index is at 633 nm, from ε∞ in a finite field, with that spectrum's dispersion.", "check_against_measurements": {"summary": "Against measurements on dense films and bulk glasses of oxides and oxynitrides, this method's mean error, and its root-mean-square error in a change, were: density 1% low and 5% (45 cases); Young's modulus 18% low and 21% (29 cases); index 1% high and 3% (34 cases); dielectric constant κ 3% low and 37% (76 cases); Tauc gap 13% low and 23% (31 cases, and 1 with no value). Over amorphous materials of all sorts, they were 1% high and 2% for 50 bond lengths, and 1% high and 13% for 53 coordination numbers. No formation energy or thermal conductivity was compared.", "properties": {"density": {"bar": "met", "least_change_taken_as_resolved": "12%"}, "Young's modulus": {"bar": "missed, with an error in a change of 21% (23% among films), against a bar of 11% and 64% for predicting no change", "least_change_taken_as_resolved": "26%"}, "refractive index": {"bar": "missed, with an error in a change of 4.1% among films, against a bar of 3.5% and 19% for predicting no change", "least_change_taken_as_resolved": "7%"}, "dielectric constant κ": {"bar": "missed, with an error in a change of 37% (45% among films), against a bar of 15% and 90% for predicting no change", "least_change_taken_as_resolved": "57%"}, "Tauc gap": {"bar": "missed, with an error in a change of 23%, against a bar of 9% and 39% for predicting no change", "least_change_taken_as_resolved": "26%"}, "mean bond length": {"bar": "missed, with an error in a change of 2.7% among films, against a bar of 2% and 22% for predicting no change", "least_change_taken_as_resolved": "4%"}, "mean coordination number": {"bar": "missed, with an error in a change of 13% (15% among films), against a bar of 10% and 69% for predicting no change", "least_change_taken_as_resolved": "17%"}}}, "atoms_in_the_cell": {"O": 64, "Ta": 12, "Ti": 10, "Zn": 14}, "density_g_per_cm3": 6.182, "youngs_modulus_gpa": 92.503, "mean_coordination": 5.139, "mean_bond_length_angstrom": 1.969, "formation_energy_ev_per_atom": -2.707, "static_dielectric_constant": 19.28, "refractive_index": 2.15, "tauc_gap_ev": 4.333, "bulk_modulus_gpa": 84.833, "shear_modulus_gpa": 35.085, "electronic_dielectric_constant": 4.424, "hse06_gap_between_levels_at_gamma_ev": 3.916, "failures": [], "structure_from_the_learned_potential": {"cubic_cell_side_angstrom": 10.756, "positions_angstrom": {"O": [[0.761, 6.83, 2.649], [1.858, 5.417, 4.603], [5.812, 5.906, 8.241], [9.225, 4.371, 7.575], [6.294, 3.721, 6.901], [5.571, 2.284, 0.862], [6.674, 9.631, 1.62], [5.231, 2.051, 5.485], [1.448, 1.164, 2.761], [0.521, 1.346, 9.008], [6.699, 0.794, 7.367], [9.035, 8.581, 10.644], [5.912, 8.496, 3.975], [8.705, 7.284, 6.787], [5.993, 7.933, 6.407], [3.037, 10.289, 10.319], [0.791, 7.881, 5.622], [2.83, 2.299, 10.711], [9.809, 3.434, 2.987], [7.257, 4.322, 0.33], [8.244, 0.076, 9.981], [8.373, 2.515, 9.262], [10.148, 5.268, 5.019], [4.225, 0.154, 2.012], [5.811, 2.573, 9.179], [3.77, 9.082, 7.506], [6.994, 3.691, 3.102], [7.012, 10.35, 4.912], [3.958, 7.673, 1.712], [5.928, 5.93, 2.355], [6.424, 8.802, 8.859], [9.588, 1.503, 6.938], [8.274, 1.954, 1.157], [2.105, 5.31, 10.347], [2.753, 2.491, 4.681], [10.065, 6.097, 10.398], [10.535, 3.549, 10.327], [0.998, 8.208, 0.336], [1.511, 0.265, 5.744], [4.126, 3.839, 2.48], [8.33, 7.563, 4.132], [0.48, 9.544, 8.273], [0.973, 3.754, 8.09], [4.653, 4.697, 4.991], [4.163, 10.499, 4.474], [9.49, 0.665, 3.524], [5.799, 0.148, 10.299], [0.737, 6.442, 7.988], [4.784, 4.95, 0.198], [0.027, 0.311, 0.731], [3.592, 1.099, 7.993], [6.722, 7.385, 0.214], [3.644, 6.462, 7.096], [6.655, 1.144, 3.054], [3.835, 3.647, 7.611], [3.346, 7.651, 4.546], [7.91, 2.294, 5.038], [8.927, 9.808, 6.263], [7.391, 5.189, 5.168], [9.879, 8.9, 2.33], [9.381, 5.794, 2.115], [1.614, 4.112, 2.513], [4.174, 7.54, 9.882], [1.536, 9.573, 3.44]], "Ta": [[7.586, 8.496, 5.476], [4.972, 7.75, 8.187], [5.178, 2.014, 7.431], [5.796, 10.282, 3.184], [10.24, 7.478, 0.989], [0.026, 10.52, 2.511], [4.196, 0.864, 0.308], [2.476, 0.657, 4.271], [7.193, 9.237, 10.553], [8.356, 2.187, 3.006], [10.013, 2.741, 8.367], [0.145, 5.04, 3.297]], "Ti": [[1.615, 7.791, 4.087], [5.131, 6.721, 0.684], [8.818, 5.514, 6.237], [6.337, 3.457, 5.044], [4.728, 5.02, 6.908], [7.98, 0.731, 6.129], [3.078, 4.088, 3.94], [5.865, 3.988, 1.561], [0.694, 5.231, 9.374], [7.209, 1.657, 10.356]], "Zn": [[10.723, 10.655, 6.759], [6.206, 4.485, 9.453], [10.196, 10.329, 9.746], [2.421, 10.177, 8.404], [7.679, 5.976, 3.235], [0.842, 1.99, 0.186], [9.119, 4.489, 0.501], [2.927, 4.153, 0.836], [4.763, 7.001, 3.458], [4.324, 8.921, 5.637], [2.85, 8.487, 0.337], [1.809, 6.204, 6.44], [2.39, 2.554, 8.598], [10.483, 7.961, 7.386]]}}, "structure_relaxed_by_dft": {"cubic_cell_side_angstrom": 10.722, "positions_angstrom": {"O": [[0.73, 6.82, 2.596], [1.865, 5.437, 4.541], [5.75, 5.899, 8.203], [9.218, 4.319, 7.551], [6.255, 3.727, 6.895], [5.563, 2.278, 0.903], [6.479, 9.567, 1.596], [5.234, 2.036, 5.48], [1.453, 1.167, 2.535], [0.656, 1.36, 8.952], [6.714, 0.793, 7.392], [8.974, 8.559, 10.546], [6.035, 8.398, 3.96], [8.594, 7.227, 6.856], [5.886, 7.966, 6.417], [2.992, 10.272, 10.437], [0.778, 7.925, 5.526], [2.859, 2.33, 10.686], [9.775, 3.435, 3.043], [7.243, 4.289, 0.319], [8.157, 0.076, 9.967], [8.412, 2.472, 9.248], [10.163, 5.285, 5.037], [4.12, 0.289, 2.206], [5.819, 2.593, 9.161], [3.61, 9.022, 7.609], [6.959, 3.625, 3.119], [7.018, 10.301, 4.944], [3.919, 7.606, 1.81], [5.956, 5.901, 2.39], [6.342, 8.798, 8.84], [9.631, 1.458, 6.918], [8.271, 1.982, 1.161], [2.089, 5.4, 10.295], [2.824, 2.449, 4.505], [9.98, 6.052, 10.309], [10.567, 3.518, 10.293], [0.965, 8.178, 0.289], [1.496, 0.262, 5.431], [4.119, 3.909, 2.407], [8.428, 7.514, 4.218], [0.442, 9.551, 8.199], [0.997, 3.794, 8.041], [4.638, 4.693, 4.952], [4.194, 10.395, 4.537], [9.52, 0.635, 3.508], [5.718, 0.181, 10.291], [0.674, 6.459, 7.911], [4.8, 4.974, 0.191], [10.662, 0.273, 0.65], [3.604, 1.061, 7.985], [6.729, 7.334, 0.226], [3.577, 6.427, 7.1], [6.696, 1.067, 3.041], [3.807, 3.608, 7.563], [3.347, 7.631, 4.584], [7.903, 2.261, 5.052], [8.921, 9.734, 6.287], [7.389, 5.161, 5.156], [9.762, 8.857, 2.268], [9.345, 5.762, 2.081], [1.602, 4.117, 2.464], [4.174, 7.543, 9.94], [1.609, 9.497, 3.215]], "Ta": [[7.552, 8.435, 5.505], [4.887, 7.718, 8.201], [5.173, 1.99, 7.424], [5.788, 10.208, 3.274], [10.164, 7.437, 0.926], [0.027, 10.431, 2.418], [4.156, 0.897, 0.422], [2.558, 0.636, 4.006], [7.099, 9.221, 10.525], [8.368, 2.135, 3.02], [10.042, 2.711, 8.345], [0.142, 5.042, 3.282]], "Ti": [[1.644, 7.765, 4.014], [5.134, 6.713, 0.746], [8.811, 5.49, 6.237], [6.343, 3.446, 5.038], [4.674, 5.0, 6.869], [7.999, 0.71, 6.162], [3.075, 4.096, 3.861], [5.896, 3.988, 1.58], [0.689, 5.249, 9.301], [7.168, 1.681, 10.332]], "Zn": [[0.083, 10.609, 6.603], [6.205, 4.507, 9.409], [10.074, 10.226, 9.67], [2.339, 10.209, 8.532], [7.7, 6.011, 3.249], [0.874, 1.947, 0.259], [9.114, 4.413, 0.477], [2.934, 4.214, 0.77], [4.788, 6.95, 3.55], [4.147, 8.927, 5.766], [2.821, 8.426, 0.436], [1.761, 6.218, 6.375], [2.395, 2.549, 8.579], [10.382, 7.983, 7.32]]}}, "run_times": ["melt and quench on the learned potential PET-MAD-S 1.6 (with VASP's single points, to correct its pressure), 6 runs (96 to 102 atoms): 6,078 to 10,229 s each on 4 vCPUs (AMD EPYC).", "r²SCAN+rVV10 relaxation in VASP, 6 runs (96 to 102 atoms): 1,129 to 1,823 s each on 16 vCPUs (AMD EPYC, Intel Xeon).", "r²SCAN response to a field in VASP, 4 runs (96 to 102 atoms): 1,426 to 2,111 s each on 16 vCPUs (AMD EPYC, Intel Xeon).", "r²SCAN+rVV10 force constants in VASP, 4 runs (96 to 102 atoms): 1,466 to 2,398 s each on 16 vCPUs (AMD EPYC).", "r²SCAN+rVV10 elastic constants in VASP, 6 runs (96 to 102 atoms): 2,146 to 3,879 s each on 16 vCPUs (AMD EPYC).", "HSE06 levels in VASP, 4 runs (96 to 102 atoms): 188 to 407 s each on 16 vCPUs (AMD EPYC, Intel Xeon).", "r²SCAN optical spectrum in VASP, 4 runs (96 to 102 atoms): 536 to 1,005 s each on 16 vCPUs (AMD EPYC)."]}